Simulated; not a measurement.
{"what": "Modifying a surface, as before an etch: added H, on bare CoSi₂(111), ending in a Si–Co–Si trilayer", "coverage": "27 H atoms in the cell, which is 24.6 per nm², or 3 for each (1×1) cell of the unreconstructed face", "series": "The coverage changes, through 1, 4, 9, 14, 18 and 27 in the cell.", "method": "Plane-wave PAW DFT in our DFT code, with a smooth cutoff centred on 570 eV, a shifted 3×3 mesh, a dipole correction, and Gaussian smearing of 0.2 eV, extrapolated to zero. Slabs and gases were relaxed in r²SCAN+rVV10. RPBE and rev-vdW-DF2 are single points on the r²SCAN+rVV10 structures and lattice, and of those only rev-vdW-DF2 has dispersion. The cell keeps the untreated lattice, so a modified layer can be strained. Energies have no zero-point, thermal or spin–orbit terms, and none is a barrier. Each slab's energy had a search for lower electronic states, spin-polarised ones included. Each gas is the lowest of a few shapes, in each functional's own lowest spin, which needn't be the measured ground state.", "starting_surface": "Co₂₇Si₅₄, over 109.8 Å². The slab was cut from the bulk crystal, with 3 Si–Co–Si trilayers. The lowest is held at the bulk's places.", "search": "Basin hopping with short anneals, on the learned potentials PET-MAD-XS and PET-MAD-S (1.6), which have no spin, tried 30,181 structures, with the added atoms on the surface, in its bonds and beneath it. From the lowest, 200 more were tried on another learned potential. In at least one round the lowest there didn't count, as part of its layer had come off or stood too high. The lowest structures with other added elements were also tried here, first on a learned potential. The surface's own atoms could move, but none was added or lost. A structure didn't count if a molecule had come off (but for a hydride that hydrogen bonds hold), if two like added atoms had bonded, if one lay among the held atoms, or if it stood over 6 Å above the starting top. DFT calculated 16 of them and relaxed 13, with PET-MAD-S choosing the optimiser's steps. DFT ranked them without spin, apart from the few that had a search for lower states. The lowest in this cell needn't be the real surface's form, nor one that it can reach.", "known_errors": "This surface's values haven't been checked against measurements. On elemental metals, r²SCAN+rVV10 overbound 14 measured adatoms by a mean 12% of their bonds (0.41 eV), and RPBE erred by 5%. Against nine measured enthalpies of reactions among main-group gases, the bare electronic energies were off by a mean 2% (0.16 eV) in r²SCAN+rVV10, 8% in RPBE, 5% in rev-vdW-DF2 and 2% in HSE06. Against four of tungsten's fluorides, which also lack spin–orbit coupling, r²SCAN+rVV10 overbound by a mean 7% (0.9 eV). Removal energies haven't been checked against measurements, and aren't etch rates. They can jump by several eV between coverages, with how well the hole heals. Of about 1,600 whose remaining atoms another calculation also reached, a fifth were over 10% lower with the rest in its lowest known form. RPBE's removal energies can be far below the others'. In one test each on Si, TiN and HfO₂, relaxing the slabs in RPBE at its own volume raised them by 1, 5 and 19% (up to 0.65 eV), which closed under a fifth of that difference. A second search, twice as hard and from another seed, ended over 0.05 eV a cell above or below the first in 3 of 78 plain overlayers, and in 33 of 76 rebuilt layers. Those 33 differed by a median 3% of the mean reaction energy (0.04 eV), and four by over 10%. On the same structures and one k-point, VASP differed from our DFT code by a mean 0.7% in both 173 reaction energies (0.01 eV) and 100 removal energies (0.03 eV). Lower structures can still have been missed. A rebuilt layer's shift of levels depends on the structure that its search ended in, which all the methods share. In 76 such layers a second search moved it by a mean 22% (0.24 eV) in r²SCAN+rVV10, and by up to 2 eV, with a change of sign. It moved 78 plain overlayers' shifts by a mean 4%, and seven of those by 0.05 to 0.5 eV. ", "lowest_structure_in_r²SCAN+rVV10": "Back bonds broken in the cell: 2. Added atoms that lie beneath a neighbour: 0. Atoms other than H, N, O, S and halogens that lie over 1.2 Å from the starting places that they best match: 1 Si (up to 2.2 Å; 1 lifted by over 1.5 Å, and at most 1.7). A structure with no broken back bond, and no added atom beneath a neighbour, is within 0.01 eV for each added atom, which is too near to rank. DFT also reached a lower structure, which doesn't count, as SiH₄ had come off it. The lowest that doesn't count lies 0.82 eV a cell below this one (23% of the first reaction's size).", "reaction_energies_eV (negative is downhill)": [{"reaction": "1/2 H₂(g) → H(surface)", "mean_from_the_starting_surface": {"r²SCAN+rVV10": -0.13, "RPBE": 0.07, "rev-vdW-DF2": -0.03}, "methods_on_its_sign": "they disagree", "mean_from_18_to_27_in_the_cell": {"r²SCAN+rVV10": 0.3, "RPBE": 0.45, "rev-vdW-DF2": 0.34}}, {"reaction": "H(g) → H(surface)", "mean_from_the_starting_surface": {"r²SCAN+rVV10": -2.46, "RPBE": -2.21, "rev-vdW-DF2": -2.46}, "methods_on_its_sign": "they agree"}], "taking_off_an_atom": {"about": "The energy to take one atom of the surface into the gas, alone or with ligands from within 5 Å. PET-MAD-S ranked up to 12 unlike atoms that have enough within that reach, mostly with only their own and the nearest others, and DFT relaxed what the easiest of those left behind. That had no further search, so each value is an upper bound on its reaction's energy in this cell. A lone atom was taken from a modified site. Bonds and moves are net changes, since a like atom can drop into the hole. Only these products were tried.", "from_this_surface": [{"leaves_as": "CoH(g)", "its_unpaired_electrons_in_r²SCAN+rVV10": 2, "energy_eV": {"r²SCAN+rVV10": 4.57, "RPBE": 3.82, "rev-vdW-DF2": 4.86}, "methods_on_the_sign": "they agree", "bonds_cut": {"Co–Si": 6, "Co–H": 1}, "net_bonds_gained_by_the_rest": {"Si–H": 1}, "its_ligands": "It had 1 of its 1 ligand already.", "atoms_tried": 9, "largest_move_of_the_rest_Å": 1.2}, {"leaves_as": "SiH₄(g)", "its_unpaired_electrons_in_r²SCAN+rVV10": 0, "energy_eV": {"r²SCAN+rVV10": 0.02, "RPBE": -1.02, "rev-vdW-DF2": -0.18}, "methods_on_the_sign": "too near zero to tell", "bonds_cut": {"Co–Si": 1, "Si–H": 1, "Co–H": 1}, "its_ligands": "It had 3 of its 4 ligands, and took 1 from other atoms.", "atoms_tried": 12, "largest_move_of_the_rest_Å": 0.72}], "from_the_starting_surface": [{"leaves_as": "Co(g)", "its_unpaired_electrons_in_r²SCAN+rVV10": 3, "energy_eV": {"r²SCAN+rVV10": 6.18, "RPBE": 5.77, "rev-vdW-DF2": 6.63}, "methods_on_the_sign": "they agree", "bonds_cut": {"Co–Si": 7}, "atoms_tried": 1, "largest_move_of_the_rest_Å": 0.15}]}, "the_modified_layer": {"about": "All in r²SCAN+rVV10, as means over each group. For the surface's own atoms, two numbers are the values before and after the modification. Bonds are judged by distance. A back bond joins two of the starting surface's atoms, other than H and terminal groups, and counts as broken once it's 25% longer or another atom has gone into it. ICOHP (more negative for a stronger covalent bond, and not a bond energy) and the bond order ICOBI come from our DFT code's own, still provisional projection, and compare only between bonds of the same elements. Bader's charges are left out where their basins are in doubt. Löwdin's depend on the projection, and show only trends.", "added_atoms": [{"atoms": "11 H, bonded to 1 Co and 1 Si", "height_over_those_Å": 0.94, "Bader_charge_e": -0.44, "Löwdin_charge_e": -0.06, "H–Si": {"length_Å": 1.69, "range_Å": [1.63, 1.75], "ICOHP_eV": -3.64, "ICOBI": 0.43}, "H–Co": {"length_Å": 1.536, "range_Å": [1.49, 1.62], "ICOHP_eV": -1.83, "ICOBI": 0.26}}, {"atoms": "10 H, bonded to 1 Si", "height_over_those_Å": 1.19, "Bader_charge_e": -0.66, "Löwdin_charge_e": -0.09, "H–Si": {"length_Å": 1.499, "ICOHP_eV": -5.77, "ICOBI": 0.84}}, {"atoms": "6 H, bonded to 1 Co", "height_over_those_Å": 1.18, "Bader_charge_e": -0.31, "Löwdin_charge_e": -0.06, "H–Co": {"length_Å": 1.492, "range_Å": [1.47, 1.52], "ICOHP_eV": -2.12, "ICOBI": 0.32}}], "lowest_and_highest_added_atom_over_the_starting_top_Å": [-0.51, 2.83], "mean_distance_to_the_nearest_like_added_atom_Å": {"H": 1.88}, "the_surface's_atoms": [{"atoms": "1 Co, bonded to 1 H of the added atoms", "rise_Å": -0.11, "Bader_charge_e": [-1.02, -1.18], "change_of_Löwdin_charge_e": -0.01, "back_bonds_an_atom": {"before": 7.0, "kept": 7.0}, "kept_back_bonds": {"to": "Si", "length_Å": [2.287, 2.26], "ICOHP_eV": [-2.06, -2.04], "ICOBI": [0.352, 0.321]}}, {"atoms": "8 Co, bonded to 2 H of the added atoms", "rise_Å": 0.06, "Bader_charge_e": [-1.02, -0.8], "change_of_Löwdin_charge_e": 0.04, "back_bonds_an_atom": {"before": 7.0, "kept": 6.8, "broken": 0.2}, "kept_back_bonds": {"to": "Si", "length_Å": [2.288, 2.324], "ICOHP_eV": [-2.04, -1.81], "ICOBI": [0.348, 0.298]}}, {"atoms": "5 Si, bonded to 1 H of the added atoms", "rise_Å": 0.05, "Bader_charge_e": [0.47, 1.24], "change_of_Löwdin_charge_e": 0.14, "back_bonds_an_atom": {"before": 3.4, "kept": 3.4, "new": {"Si": 0.2}}, "kept_back_bonds": {"to": "Co", "length_Å": [2.283, 2.291], "ICOHP_eV": [-2.12, -1.9], "ICOBI": [0.361, 0.306]}}, {"atoms": "2 Si, bonded to 2 H of the added atoms", "rise_Å": 0.14, "Bader_charge_e": [0.41, 1.56], "change_of_Löwdin_charge_e": 0.24, "back_bonds_an_atom": {"before": 3.0, "kept": 3.0}, "kept_back_bonds": {"to": "Co", "length_Å": [2.264, 2.288], "ICOHP_eV": [-2.43, -1.94], "ICOBI": [0.438, 0.317]}}, {"atoms": "3 Si, bonded to 3 H of the added atoms", "rise_Å": 0.03, "Bader_charge_e": [0.41, 1.72], "change_of_Löwdin_charge_e": 0.28, "back_bonds_an_atom": {"before": 3.0, "kept": 3.0, "new": {"Si": 0.3}}, "kept_back_bonds": {"to": "Co", "length_Å": [2.264, 2.275], "ICOHP_eV": [-2.43, -1.85], "ICOBI": [0.438, 0.283]}}, {"atoms": "1 lifted Si, bonded to 3 H of the added atoms", "rise_Å": 1.71, "Bader_charge_e": [0.41, 2.32], "change_of_Löwdin_charge_e": 0.49, "back_bonds_an_atom": {"before": 3.0, "kept": 1.0, "broken": 2.0}, "kept_back_bonds": {"to": "Co", "length_Å": [2.26, 2.38], "ICOHP_eV": [-2.45, -1.76], "ICOBI": [0.441, 0.384]}}], "broken_back_bonds_in_the_cell": 2}, "levels_eV": {"work_function_before_and_after": {"r²SCAN+rVV10": [5.33, 4.66], "RPBE": [5.05, 4.48], "rev-vdW-DF2": [5.3, 4.73]}, "its_change": {"r²SCAN+rVV10": -0.68, "RPBE": -0.57, "rev-vdW-DF2": -0.57}}, "other_structures": {"others_that_r²SCAN+rVV10_relaxed_to_within_0.01_to_0.2_eV_a_cell": 2, "some_with_other_sites_or_bonds (which needn't be the next lowest)": [{"r²SCAN+rVV10_energy_above_this_one_eV_a_cell": 0.11, "added_atoms": "10 H bonded to 1 Si; 9 H bonded to 1 Co; 8 H bonded to 1 Co and 1 Si. Broken bonds of the surface's own: 1."}, {"r²SCAN+rVV10_energy_above_this_one_eV_a_cell": 0.19, "added_atoms": "9 H bonded to 1 Co; 9 H bonded to 1 Co and 1 Si; 9 H bonded to 1 Si. Broken bonds of the surface's own: 0."}]}, "structure": {"about": "Relaxed in r²SCAN+rVV10, in Cartesian Å, and without its 36 deepest atoms.", "cell": [[11.259, 0.0, 0.0], [-5.629, 9.75, 0.0], [0.0, 0.0, 27.0]], "added": ["H -3.75 6.58 12.42", "H 7.73 4.39 11.52", "H -1.68 5.91 11.46", "H 3.71 8.81 11.28", "H 7.36 2.17 11.24", "H 5.58 5.56 11.23", "H 1.49 5.59 11.20", "H -0.32 2.53 11.16", "H 3.56 1.84 11.15", "H -3.52 9.11 11.15", "H -3.89 7.26 10.44", "H 1.15 9.21 10.39", "H 5.04 2.89 10.37", "H 4.16 7.13 10.34", "H 0.03 0.75 10.32", "H 3.37 5.79 10.32", "H 6.24 3.82 10.31", "H 2.30 3.89 10.31", "H -0.13 7.22 10.29", "H -1.25 9.39 10.27", "H 8.15 0.58 10.27", "H 1.51 2.51 10.25", "H 5.62 8.90 10.23", "H 8.99 3.01 10.23", "H -0.67 5.30 9.45", "H -2.16 6.44 9.22", "H -2.41 4.56 9.08"], "others": ["Si -3.15 5.81 11.29", "Si 3.76 8.69 9.78", "Si 7.50 2.16 9.74", "Si 5.67 5.47 9.73", "Si 1.80 5.45 9.73", "Si -0.13 2.29 9.69", "Si 3.74 2.07 9.68", "Si -3.65 8.85 9.67", "Si -0.02 8.62 9.42", "Co -3.73 6.58 9.12", "Co 1.90 9.72 9.07", "Co 5.65 3.31 9.06", "Co 3.78 6.48 9.05", "Co 1.90 3.24 9.02", "Co 5.63 9.73 9.02", "Co 0.03 6.50 8.85", "Co -1.78 9.75 8.82", "Co 9.28 3.14 8.76", "Si -0.04 4.32 8.14", "Si 5.69 1.15 8.13", "Si 5.65 7.58 8.12", "Si 3.76 4.33 8.12", "Si 1.92 7.57 8.12", "Si 7.46 4.40 8.12", "Si 1.91 1.08 8.11", "Si 9.38 1.00 8.10", "Si -1.91 7.61 8.04", "Si -3.76 6.52 6.68", "Si 3.76 6.49 6.67", "Si 5.63 3.26 6.67", "Si 1.88 9.74 6.66", "Si 1.88 3.26 6.65", "Si -5.62 9.75 6.64", "Si 0.01 6.49 6.58", "Si 3.76 0.02 6.55", "Si -1.86 3.25 6.50", "Co 5.63 7.58 5.87", "Co 3.76 4.33 5.86", "Co 5.66 1.10 5.86", "Co 7.50 4.36 5.86", "Co 1.90 7.59 5.86", "Co 1.88 1.09 5.85", "Co 9.38 1.05 5.84", "Co 0.02 4.33 5.84", "Co -1.89 7.57 5.82"]}, "run_times": ["r²SCAN+rVV10 relaxation of the starting surface in our DFT code, with other functionals' single points (81 atoms): 1,165 s on 16 vCPUs (AMD EPYC).", "r²SCAN+rVV10 relaxations of a gas in our DFT code, with other functionals' single points, 5 runs (1 to 5 atoms): 29 to 2,031 s each on 8 vCPUs (AMD EPYC).", "relaxations with the treatment undone, on the learned potential PET-MAD-S (1.6): 31 s on 32 vCPUs (AMD EPYC).", "r²SCAN+rVV10 relaxations of the surfaces that products leave behind, in our DFT code, with other functionals' single points, 2 runs (80 to 103 atoms): 651 to 3,031 s each on 32 vCPUs (Intel Xeon).", "basin hopping on the learned potentials PET-MAD-XS and PET-MAD-S (1.6), 2 runs (108 atoms): 3,151 to 7,141 s each on 16 vCPUs (Intel Xeon).", "random changes to structures, with no calculation: 9 s on 4 vCPUs (AMD EPYC).", "relaxations with a learned potential, and not DFT, 2 runs (108 atoms): 1 to 47 s each on one shared H100.", "r²SCAN+rVV10 relaxations of a coverage's candidates in our DFT code, with other functionals' single points (108 atoms): 11,875 s on 32 vCPUs (Intel Xeon).", "a look for atoms to remove, on the learned potential PET-MAD-S (1.6): 91 s on 32 vCPUs (AMD EPYC 9755)."]}